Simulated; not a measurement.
{"formula": "Cu2NiTi3S8", "space_group": "R-3m", "property": "plasma frequency and Fermi velocity", "method": {"name": "r²SCAN", "program": "The DFT code and BoltzTraP2 26.3.1", "known_error": "In our tests on 28 metals, its plasma frequencies missed the measured ones by 13% in the median and were mostly too high, most of all in the magnets Fe and FeSn, at 1.7 and 2.6 times the measured."}, "notes": ["BoltzTraP2 interpolated the bands from 396 irreducible k-points. The sums over the Fermi surface are at 300 K, without spin–orbit coupling. The plasma frequency is Drude's, unscreened. All electrons are taken to have one mean free path λ, which isn't calculated. Correlations that make electrons heavier are left out.", "These are the figures of the magnetic order that is given, and can change much with that order.", "The remaining notes are on the crystal's structure and ground state.", "r²SCAN can give a metal moments that are too large, or that the real one lacks, and can choose the wrong order."], "caution": "Some of these results are doubtful; see the notes after them.", "values": {"plasma_frequency_eV": 0.71, "rms_fermi_velocity_1e5_m_per_s": 2.24, "resistivity_times_mean_free_path_1e-16_ohm_m2": 236, "lowest_plasma_frequency_eV": 0.7, "highest_plasma_frequency_eV": 0.73, "resistivity_times_mean_free_path_along_best_axis_1e-16_ohm_m2": 211, "resistivity_times_mean_free_path_along_worst_axis_1e-16_ohm_m2": 251}, "structure": {"cell": {"a": 7.004, "c": 17.335}, "sites": [["Cu", "6c", 0, 0, 0.3774], ["Ni", "3a", 0, 0, 0], ["Ti", "9d", 0.5, 0, 0.5], ["S", "6c", 0, 0, 0.2466], ["S", "18h", 0.1576, 0.8424, 0.085]], "relaxed_in": "r²SCAN", "starting_structure": "a calculated one from the Materials Project"}, "ground_state": {"method": "r²SCAN", "program": "dft", "energy_above_hull_meV_per_atom": 0, "magnetic_order": "antiferromagnetic"}, "notes_on_the_results": {"notes": ["The plasma frequency is 0.70 eV in the ab plane and 0.73 along c, with a root mean square of 0.71. On their own k-mesh, these sums have 0.067 states per eV and atom at the Fermi level.", "The resistivity times λ is 251 × 10⁻¹⁶ Ω m² in the ab plane and 211 along c, with a harmonic mean of 236.", "In this method it has few carriers, whose number rests on a slight overlap of the bands, so these figures are only rough.", "The remaining notes are on the crystal's structure and ground state.", "The ground state's bands, in r²SCAN, touch or overlap only slightly, and that functional can close a real gap."]}, "run_times": {"this_property": ["r²SCAN single point with band energies, 11 runs (28 atoms, 196 k-points, spin-polarised): from 41 s (bands at 28 k-points) to 2.5 min (bands at 160 k-points) on 16 vCPUs (AMD EPYC), summing to 19 min.", "BoltzTraP2, band interpolation and Boltzmann transport, 4 runs (28 atoms, 24 bands): from 3 s (58 irreducible k-points) to 4 s (396 irreducible k-points) on 4 vCPUs (AMD EPYC), summing to 14 s.", "Together these used 5.1 vCPU-hours."]}}